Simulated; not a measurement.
{"formula": "Bi12SnO20", "space_group": "I23", "property": "point defect", "of": {"defect": "Bi vacancy"}, "method": {"name": "r²SCAN supercell at one k-point, searched from several starting structures in PBEsol, corrected for its size, and set against HSE06's band edges", "program": "VASP 6.6.1, with our DFT code for the band edges and the permittivity, and pydefect 0.10.1 for the correction", "known_error": "This sort of defect wasn't checked systematically, but donors' levels deeper than 0.1 eV were 0.4 eV from measured ones on average, and anion vacancies' 0.6 eV; formation energies were 0.5 eV off for Schottky and Frenkel pairs, nearly all in halides, and a like calculation of neutral oxygen vacancies was 0.8 eV off."}, "notes": ["The band edges are HSE06's, by our DFT code, 3.5 eV apart. Aligned by the mean electrostatic potential, HSE06's valence-band top lies 0.50 eV below r²SCAN's, and its conduction-band bottom 0.20 eV above r²SCAN's, whose gap is 2.82 eV with the supercell's settings. These values leave out spin–orbit coupling, which narrows the ground state's gap by 0.28 eV. Unless it is said below, a deep level stays put while those edges move, so its depth changes by that edge's shift.", "Each charge's spin was chosen at a k-point that splits degenerate levels, and in PBEsol unless another came close there, so a higher one may be the true one. Only the nearest neighbours are listed, so longer bonds may be left out.", "The remaining notes are on the crystal's structure and ground state.", "With spin–orbit coupling a gap in r²SCAN is usually too narrow, so it needn't be nearer the real one than the gap without."], "caution": "Some of these results are doubtful; see the notes after them.", "values": {"stable_charges": null, "transition_levels": null, "formation_energy_with_fermi_level_at_valence_band_top_eV": null, "formation_energy_with_fermi_level_in_mid_gap_eV": null}, "structure": {"cell": {"a": 10.26}, "sites": [["Bi", "24f", 0.0153, 0.1767, 0.3198], ["Sn", "2a", 0, 0, 0], ["O", "8c", 0.1888, 0.1888, 0.1888], ["O", "8c", 0.3894, 0.3894, 0.3894], ["O", "24f", 0.0119, 0.3661, 0.7455]], "relaxed_in": "r²SCAN", "starting_structure": "a calculated one from the Materials Cloud three-dimensional crystals database, as copied in the data set Massive Atomic Diversity"}, "ground_state": {"method": "r²SCAN", "program": "our DFT code", "energy_above_hull_meV_per_atom": 16, "magnetic_order": "none"}, "notes_on_the_results": {"notes": ["Charges from +3 to −3 were calculated, in a supercell of 66 atoms whose images lie 10.3 Å apart. There, at one mean-value k-point, away from Γ, VASP relaxed 50 defect structures with PBEsol, and then, with r²SCAN, the best at each charge that the defect held. A relaxation stops, often at its first step in the second functional, once it is predicted to gain under 4 meV more in the first or 8 meV in the second, and that gain is counted. One that runs out of steps may have up to 50 meV left. The size correction (after Kumagai and Oba) uses a static permittivity of 39.", "The defect's levels aren't settled, since at a charge of −2 the whole cell rearranged. Started from the same rearrangement, the perfect supercell gains nothing that matters in PBEsol, so the rearrangement is the defect's own, and reaches too far for this cell.", "The study goes on without counting those runs of the defect, so none of the numbers below is settled. As the Fermi level rises through the gap, the defect's charge goes from +2 to +1, then 0, then −3. (+2/+1) lies 0.60 eV above the valence-band top and 2.92 eV below the conduction-band bottom. (+1/0) lies 1.04 eV above the valence-band top and 2.48 eV below the conduction-band bottom. (0/−3) lies 1.23 eV above the valence-band top and 2.29 eV below the conduction-band bottom. It takes more than one electron at once (negative U), and there the charge −1 lies 0.46 eV higher and −2 lies 0.38 eV higher with its hole self-trapped (and its self-interaction taken out).", "At a charge of −3, its 3 nearest O (at first 2.07 to 2.23 Å away) move about 0.3 Å outwards. At a charge of 0, with one unpaired electron and 92% of the atoms' spin on two O, one O atom nearby moves 2.2 Å, and then has 1 O at 1.33 Å. At a charge of +1, with two unpaired electrons and 89% of the atoms' spin on two O, one O atom nearby moves 1.2 Å towards the site, and then has 1 O at 1.23 Å, while one other O atom moves 0.8 Å towards the site. At a charge of +2, with one unpaired electron and 90% of the atoms' spin on three O, one O atom nearby moves 2.2 Å, into the empty site, and then has 2 O at 1.35 to 1.38 Å.", "Formation energy, not settled: 2.27 eV with the Fermi level in mid-gap (2.22 eV at the valence-band top and −3.00 eV at the conduction-band bottom), under the conditions of growth that favour the defect most, with a chemical potential, counted from the element at 0 K, of −1.56 eV for Bi, in equilibrium with O₂ gas at 1000 K and 1 bar and solid Bi₂O₃ from the Materials Project. Under the conditions that favour it least, it costs 1.56 eV more. Where the energy is below zero, the defect would form until it had moved the Fermi level. These energies put the crystal 16 meV per atom above its competing phases of other formulas, which is within the functional's error, so it is taken as level with them, which narrows the chemical potentials' range or fixes them.", "At a charge of 0 the defect can capture an electron from the conduction-band bottom, which frees 1.82 eV. Its luminescence isn't settled, since its levels aren't, so these numbers are only for information. The atoms then rearrange, by 14.6 amu^½ Å in mass-weighted distance, and give 0.88 eV to phonons, so the emission peaks at 0.94 eV. Of that relaxation, 0.24 eV is the correction for the cell's size, mostly for the ions' polarisation beyond it. The motion and its forces are only those within the cell. An atom moves by 1.5 Å or more, so that distance is too long if a like site lies nearer. By the forces that set off that motion, the phonons' mean energy is 91 meV, and so the Huang–Rhys factor is 9.7. That makes the band 0.67 eV wide at half its height in the cold, and 0.69 eV at 300 K. The two states' parabolas cross 0.25 eV up, which is the classical barrier to capture without light. Any error in HSE06's gap passes into these energies. This capture is at the level (0/−1), 1.69 eV above the valence-band top and 1.82 eV below the conduction-band bottom. That isn't among the levels above, since the state at a charge of −1 misses being stable by 0.46 eV where it comes nearest. In that state, one O atom nearby moves 1.1 Å, and then has 1 O at 1.52 Å, while one other O atom moves 0.7 Å.", "At a charge of +3, +1, 0, −1, −2 and −3 at least one starting structure didn't settle, or rearranged the whole cell, and is left out. At a charge of −1 or above, the vacancy's holes can bond the anions around it in many ways. So further starting structures brought those anions together, or moved one towards the empty site. The most promising new structures, if any, were also relaxed in r²SCAN, and count where it finds them clearly lower. A still lower one isn't ruled out.", "These further numbers aren't settled. A state at a charge of +3 isn't counted, since this method can't put a further, loosely held hole on the same footing as the trapped first one. Another state at a charge of −2 isn't counted, since the whole cell rearranged. If they are counted, then by r²SCAN's own states, at +3, +2, +1, 0, −1, −2 and −3, without the trapped one, (+3/+2) lies 0.04 eV above the valence-band top, and the uncounted state at a charge of −2 misses being stable by 0.92 eV. A carrier in a wide orbital is counted from its band edge there, and moves with it from r²SCAN to HSE06. The energy of so spread a hole depends on the cell. At its one k-point, the perfect crystal's highest filled level lies 0.09 eV below the valence-band top.", "The remaining notes are on the crystal's structure and ground state.", "The ground state's band edges weren't searched for again with spin–orbit coupling, so its gap with that may be too wide.", "Without spin–orbit coupling, a wide gap in r²SCAN of an oxide of Bi is typically within about 10% of the measured edge of absorption."]}, "run_times": {"this_property": ["Our DFT code, r²SCAN single point (33 atoms, 5×5×5 k-mesh): 16 s on 16 vCPUs (AMD EPYC).", "Our DFT code, HSE06 single point with band energies (33 atoms, 3×3×3 k-mesh, bands at 1 k-point): 96 s on 16 vCPUs (AMD EPYC).", "Our DFT code, r²SCAN single point with band energies (33 atoms, 32 k-points, bands at 4 k-points): 24 s on 4 vCPUs (AMD EPYC).", "Our DFT code, r²SCAN DFPT Γ-point phonons, permittivity and Born charges with their ground state (33 atoms, 3×3×3 k-mesh, further k-points of its own for the field's response): 2.4 min on 16 vCPUs (AMD EPYC).", "pydefect, finite-size charge corrections, 66 runs: 2 to 6 s each on 4 vCPUs, summing to 2.8 min.", "Its runs, timed or not, include those on the perfect crystal, and any on an element, but not those behind its hull of competing phases."]}}